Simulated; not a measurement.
{"formula": "La2Ni4Ga3Sn", "space_group": "P-4m2", "property": "relaxed structure and formation energy", "method": {"name": "r²SCAN", "program": "dft", "known_error": "On alloys and other crystals with few anions or none in our tests, it missed measured formation enthalpies by 0.05 eV per atom and volumes by 1.5% on average. Its competing phases and elements may have used any of our builds. Put on one zero, their energies agreed within 0.13 meV per atom in nine of ten, but about one magnetic run in fifty ended in another state."}, "notes": ["A learned potential took the relaxation's first steps, and DFT finished it. No distortion of lower symmetry was looked for, except any that an order of spins or orbitals brings, so the crystal may be unstable against one.", "The values with spin–orbit coupling rest on a further run, with no atom moved. All the others leave it out.", "The hull is built from a list of measured and predicted phases of these elements, in the same method. Most of those were relaxed by a learned potential and then loosely by DFT, which in a few left the potential's cell as it was.", "In our tests the cohesive energies of 22 transition metals missed by 0.4 eV per atom on average, and a compound carries its elements' errors in proportion.", "The states at the Fermi level are averaged over about 0.1 eV.", "A label such as Ni1 counts that element's sites, in the structure's order.", "Our list of phases has no other structure of this formula, so none was compared.", "r²SCAN puts grey tin, the reference for Sn, about 0.1 eV per atom too far below white tin, the metal (against the real difference in Mehl et al., arXiv:2010.07168). So a metal's formation energy can be about 0.1 eV too high for each Sn atom, as our fit to measured intermetallics also finds, with a wide scatter. That changes its energy above the hull only where elemental Sn is a competing phase."], "structure": {"cell": {"a": 4.298, "c": 9.777}, "sites": [["La", "2g", 0, 0.5, 0.2376], ["Ni", "1a", 0, 0, 0], ["Ni", "1b", 0.5, 0.5, 0], ["Ni", "2g", 0, 0.5, 0.6395], ["Ga", "1c", 0.5, 0.5, 0.5], ["Ga", "2g", 0, 0.5, 0.886], ["Sn", "1d", 0, 0, 0.5]], "relaxed_in": "r²SCAN", "before_relaxation": {"source": "a calculated one from the Alexandria database", "space_group": "P-4m2", "cell": {"a": 4.344, "c": 9.782}, "sites": [["La", "2g", 0, 0.5, 0.2367], ["Ni", "1a", 0, 0, 0], ["Ni", "1b", 0.5, 0.5, 0], ["Ni", "2g", 0, 0.5, 0.6401], ["Ga", "1c", 0.5, 0.5, 0.5], ["Ga", "2g", 0, 0.5, 0.8875], ["Sn", "1d", 0, 0, 0.5]]}}, "values": {"formation_energy_eV_per_atom": -0.56, "energy_above_hull_meV_per_atom": 24, "cohesive_energy_eV_per_atom": 4.39, "band_gap_eV": 0.0, "states_at_fermi_level_per_eV_per_atom": 0.69, "unenhanced_sommerfeld_coefficient_mJ_per_K2_per_mol_of_atoms": 1.62, "density_g_per_cm3": 7.73, "volume_Å3_per_atom": 18.06, "magnetic_order": "none", "formation_energy_with_spin_orbit_eV_per_atom": -0.561, "band_gap_with_spin_orbit_eV": 0.0, "states_at_fermi_level_with_spin_orbit_per_eV_per_atom": 0.69, "dimensions_of_bonding": 3, "is_polar": false, "nearest_neighbours_Å": {"Ni–Ga": 2.41, "Ni–Sn": 2.55, "La–Ni": 3.16}, "neighbours": {"La": "8 Ni (4 at 3.16 and 4 at 3.27 Å), 7 Ga (4 at 3.27, 2 at 3.35 and 1 at 3.44 Å) and 2 Sn at 3.35 Å", "Ni1 and Ni2": "4 Ga at 2.42 Å, 4 Ni at 3.04 Å and 4 La at 3.16 Å", "Ni3": "3 Ga (1 at 2.41 and 2 at 2.55 Å), 2 Sn at 2.55 Å and 4 La at 3.27 Å", "Ga1": "4 Ni at 2.55 Å, 4 Sn at 3.04 Å and 4 La at 3.35 Å [distorted cuboctahedron]", "Ga2": "5 Ni (1 at 2.41 and 4 at 2.42 Å) and 5 La (4 at 3.27 and 1 at 3.44 Å)", "Sn": "4 Ni at 2.55 Å, 4 Ga at 3.04 Å and 4 La at 3.35 Å [distorted cuboctahedron]"}, "shortest_distances_of_other_pairs_Å": {"Ga–Ga": 3.77}, "lowest_mixture_of_other_formulas": [{"formula": "LaNi2Ga3", "space_group": "Cmcm", "share_of_atoms": 0.506, "formation_energy_eV_per_atom": -0.612, "structure_is_by_analogy": true}, {"formula": "LaNi4Ga", "space_group": "Cmmm", "share_of_atoms": 0.281, "formation_energy_eV_per_atom": -0.408, "structure_is_by_analogy": true}, {"formula": "La4Ni2Sn5", "space_group": "C2/m", "share_of_atoms": 0.138, "formation_energy_eV_per_atom": -0.776, "structure_is_by_analogy": true}, {"formula": "LaNiSn2", "space_group": "Cmcm", "share_of_atoms": 0.075, "formation_energy_eV_per_atom": -0.698, "structure_is_from": "the Materials Project"}], "energy_above_that_mixture_meV_per_atom": 24}, "notes_on_the_results": {"notes": ["The formation energy is relative to double hcp La, ferromagnetic fcc Ni, α-Ga and grey Sn.", "No lower state came from starting with parallel or opposed spins."]}, "run_times": {"relaxation_and_ground_state": ["The learned potential PET-OMat, first guess at the structure, which DFT may not use (10 atoms): 9 s on 4 vCPUs (AMD EPYC).", "r²SCAN single point, 9 runs (10 atoms): from 13 s (192 k-points, light settings) to 35 s (486 k-points) on 4 vCPUs (AMD EPYC), summing to 3.4 min.", "r²SCAN single point, 3 runs (20 atoms, spin-polarised, light settings): from 23 s (98 k-points) to 53 s (128 k-points) on 16 vCPUs (AMD EPYC), summing to 99 s.", "r²SCAN relaxation (10 atoms, 216 k-points, 5 steps): 27 s on 4 vCPUs (AMD EPYC).", "r²SCAN relaxation (10 atoms, 486 k-points, 4 steps): 15 s on 16 vCPUs (AMD EPYC).", "r²SCAN single point with band energies (10 atoms, 256 k-points, bands at 126 k-points): 18 s on 16 vCPUs (AMD EPYC).", "r²SCAN single point with density of states (10 atoms, 147 k-points, 1,176-point k-mesh for the density of states): 21 s on 4 vCPUs (AMD EPYC).", "r²SCAN+SOC single point with density of states (10 atoms, 147 k-points, 1,176-point k-mesh for the density of states): 42 s on 16 vCPUs (AMD EPYC).", "Together these used 64 vCPU-minutes."]}}